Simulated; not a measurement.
{"formula": "Mg3CdTe4", "space_group": "P-43m", "property": "relaxed structure and formation energy", "method": {"name": "r²SCAN+rVV10", "program": "dft", "known_error": "On compounds with a large volume per atom in our tests, it missed measured formation enthalpies by 0.06 eV per atom and volumes by 1.7% on average. Its competing phases and elements may have used one too. Put on one zero, their energies agreed within 0.13 meV per atom in nine of ten, but about one magnetic run in fifty ended in another state."}, "notes": ["A learned potential took the relaxation's first steps, and DFT finished it. No distortion of lower symmetry was looked for, except any that an order of spins or orbitals brings, so the crystal may be unstable against one.", "The values with spin–orbit coupling rest on a further run, with no atom moved. All the others leave it out.", "The hull is built from a list of measured and predicted phases of these elements, in the same method. Most of those were relaxed by a learned potential and then loosely by DFT, which in a few left the potential's cell as it was.", "The formation energy is relative to hcp Mg, hcp Cd and trigonal Te.", "Our list of phases has no other structure of this formula, so none was compared.", "The gap in r²SCAN+rVV10 is typically 20 to 30% too narrow, by our tests.", "With spin–orbit coupling a gap in r²SCAN+rVV10 is usually too narrow, so it needn't be nearer the real one than the gap without."], "structure": {"cell": {"a": 6.458}, "sites": [["Mg", "3c", 0, 0.5, 0.5], ["Cd", "1a", 0, 0, 0], ["Te", "4e", 0.253, 0.253, 0.253]], "relaxed_in": "r²SCAN+rVV10", "before_relaxation": {"source": "a calculated one from the Alexandria database", "space_group": "P-43m", "cell": {"a": 6.536}, "sites": [["Mg", "3c", 0, 0.5, 0.5], ["Cd", "1a", 0, 0, 0], ["Te", "4e", 0.2533, 0.2533, 0.2533]]}}, "values": {"formation_energy_eV_per_atom": -0.899, "energy_above_hull_meV_per_atom": 2, "cohesive_energy_eV_per_atom": 3.0, "band_gap_eV": 2.41, "gap_is_direct": true, "least_direct_gap_eV": 2.41, "density_g_per_cm3": 4.29, "volume_Å3_per_atom": 33.67, "magnetic_order": "none", "formation_energy_with_spin_orbit_eV_per_atom": -0.89, "band_gap_with_spin_orbit_eV": 2.15, "least_direct_gap_with_spin_orbit_eV": 2.15, "dimensions_of_bonding": 3, "is_polar": false, "nearest_neighbours_Å": {"Mg–Te": 2.79, "Cd–Te": 2.83}, "neighbours": {"Mg": "4 Te at 2.79 Å [MgTe₄ tetrahedron]", "Cd": "4 Te at 2.83 Å [CdTe₄ tetrahedron]", "Te": "3 Mg at 2.79 Å and 1 Cd at 2.83 Å"}, "lowest_mixture_of_other_formulas": [{"formula": "MgTe", "space_group": "P6_3mc", "share_of_atoms": 0.75, "formation_energy_eV_per_atom": -1.029, "structure_is_from": "the Materials Project"}, {"formula": "CdTe", "space_group": "F-43m", "share_of_atoms": 0.25, "formation_energy_eV_per_atom": -0.517, "structure_is_from": "the Materials Project"}], "energy_above_that_mixture_meV_per_atom": 2}, "measured": ["Measured on Mg3CdTe4 (alloy, F-43m): band gap 2.8 eV (film)."], "notes_on_the_results": {"notes": ["The relaxed crystal is itself among the listed phases, one from Alexandria.", "No moments survive from a start with parallel spins.", "The band gap is direct, at Γ."]}, "run_times": {"relaxation_and_ground_state": ["The learned potential PET-MAD, first guess at the structure, which DFT may not use (8 atoms): 9 s on 4 vCPUs (AMD EPYC).", "r²SCAN+rVV10 single point, 3 runs (8 atoms): from 8 s (3×3×3 k-mesh) to 26 s (128 k-points) on 4 vCPUs, summing to 47 s.", "r²SCAN+rVV10 relaxation (8 atoms, 32 k-points, 4 steps): 27 s on 4 vCPUs (Intel Xeon).", "r²SCAN+rVV10 single point with band energies, 2 runs (8 atoms, 32 k-points): 7 s (bands at 2 k-points) and 9 s (bands at 19 k-points) on 4 vCPUs (AMD EPYC).", "r²SCAN+rVV10+SOC single point with band energies (8 atoms, 3×3×3 k-mesh, bands at 7 k-points): 22 s on 4 vCPUs (AMD EPYC).", "r²SCAN+rVV10+SOC single point with band energies (8 atoms, 3×3×3 k-mesh, with a search for the band edges over many further k-points): 6 s on 16 vCPUs (AMD EPYC).", "Together these used 9.7 vCPU-minutes."]}}